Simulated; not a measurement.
{"formula": "TeO2", "space_group": "C2/c", "property": "point defect", "of": {"defect": "Al on Te's site"}, "method": {"name": "HSE06 supercell at one k-point, with the atoms held where r²SCAN+rVV10 left them after a search in PBEsol, and corrected for its size", "program": "VASP 6.6.1, with our DFT code for the band gap and the permittivities, and pydefect 0.10.1 for the correction", "known_error": "Only two deep acceptors' levels were checked, which were 0.06 and 0.13 eV deeper than measured; it binds localised holes less deeply than our study in r²SCAN, by up to 2 eV in the widest gaps."}, "notes": ["Charges from −1 to −3 were calculated, in a supercell of 48 atoms whose images lie 9.5 Å apart. There, at one mean-value k-point, away from Γ, VASP relaxed seven defect structures with PBEsol, and then, with r²SCAN+rVV10, the best at each charge that the defect held. A relaxation stops, often at its first step in the second functional, once it is predicted to gain under 4 meV more in the first or 8 meV in the second, and that gain is counted. One that runs out of steps may have up to 50 meV left. The size correction (after Kumagai and Oba) uses a static permittivity of 5 to 21 by axis.", "Only the nearest neighbours are listed, so longer bonds may be left out.", "The remaining notes are on the crystal's structure and ground state.", "The gap in r²SCAN+rVV10 is typically 20 to 30% too narrow, by our tests."], "caution": "Some of these results are doubtful; see the notes after them.", "values": {"host_band_gap_eV": 3.77, "stable_charges": [0, -1], "further_charges_may_be_stable": true, "transition_levels": [{"charges": "0/-1", "above_valence_band_eV": null, "below_conduction_band_eV": null}]}, "structure": {"cell": {"a": 7.236, "b": 4.925, "c": 5.256, "beta": 101}, "sites": [["Te", "4e", 0, 0.1785, 0.25], ["O", "8f", 0.1559, 0.0791, 0.6155]], "relaxed_in": "r²SCAN+rVV10", "starting_structure": "a calculated one from the Alexandria database"}, "ground_state": {"method": "r²SCAN+rVV10", "program": "our DFT code", "energy_above_hull_meV_per_atom": 11, "magnetic_order": "none"}, "notes_on_the_results": {"notes": ["VASP then ran HSE06 on two of the defect's structures and on the perfect cell, with the atoms held. Those are the states that were stable in r²SCAN or might become so, and the hybrid hasn't tested any other charge. The valence-band top is the perfect cell's highest level, moved by r²SCAN's step from its k-point to the true top, and the gap of 3.8 eV is HSE06's by our DFT code. These values leave out spin–orbit coupling, which narrows the ground state's gap by 0.05 eV.", "As the Fermi level rises through the gap, the defect's charge goes from 0 to −1. (0/−1) isn't settled: at a charge of 0, the study in r²SCAN, with self-interaction taken out, traps its hole, and the hybrid binds it less than that study does, and by under 0.6 eV if at all, on a structure from that study. It isn't known whether the defect can turn positive.", "Counting from the valence-band top, the study from r²SCAN+rVV10's energies, in the same gap, has (0/−1) at 0.34 eV. That study's energy at a charge of 0 isn't plain r²SCAN's, whose self-interaction tends to spread a carrier. The trapped hole's energy is taken from its orbital, as calculated in the same structure without that carrier.", "At a charge of −1, it has 4 O at 1.77 to 1.83 Å, where Te had 4 O at 1.92 to 2.09 Å, and lies 0.6 Å off the site.", "With self-interaction taken out, the study in r²SCAN traps a hole 0.34 eV from the valence-band top, at a charge of 0. Methods can differ by half an eV or more on such a carrier, even on one structure.", "These further numbers aren't settled. A state at a charge of 0 isn't counted, since a carrier is bound less than in r²SCAN with its self-interaction taken out. If it is counted, then by HSE06's own states, at 0 and −1, (0/−1) lies 0.09 eV inside the valence band.", "No starting structure put a second hole into the first one's distortion, so a state with two may lie lower than any here, which would deepen its level or add one.", "HSE06 often makes so wide a gap too narrow, by a few tenths of an eV or, in the widest, by over 2 eV, so levels may lie further from one edge or both than is given, and one just inside the true gap may be missed.", "The remaining notes are on the crystal's structure and ground state.", "The crystal lies 11 meV per atom above another structure of this formula, a measured one (COD 1530871) in space group P4_32_12, whose strongest bonds, judged by their lengths, form a three-dimensional network."]}, "run_times": {"this_property": ["Our DFT code, r²SCAN single point, 2 runs (6 atoms): 4 s (128 k-points) and 5 s (400 k-points) on 4 vCPUs (AMD EPYC).", "Our DFT code, r²SCAN single point with band energies, 3 runs (6 atoms, 128 k-points): from 5 s (bands at 58 k-points) to 10 s (bands at 180 k-points) on 4 vCPUs (AMD EPYC), summing to 20 s.", "Our DFT code, HSE06 single point with band energies (6 atoms, 75 k-points, bands at 4 k-points): 20 s on 16 vCPUs (AMD EPYC).", "Our DFT code, r²SCAN single point with band energies (6 atoms, 192 k-points, bands at 4 k-points): 8 s on 4 vCPUs (AMD EPYC).", "Our DFT code, r²SCAN DFPT Γ-point phonons, permittivity and Born charges with their ground state (6 atoms, 128 k-points, further k-points of its own for the field's response): 16 s on 16 vCPUs (AMD EPYC).", "pydefect, finite-size charge corrections, 16 runs: 2 to 3 s each on 4 vCPUs, summing to 43 s.", "Its runs, timed or not, include those on the perfect crystal, and the semilocal search for the defect's structures."]}}